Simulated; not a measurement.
{"formula": "C28H22CuF12N8OP2", "space_group": "C2", "property": "Bader charges", "method": {"name": "r²SCAN+rVV10, with Bader's analysis of the density", "program": "our DFT code", "known_error": "In our tests on over 100 crystals, our DFT code's and VASP's mean charges of an element differed by 0.01 e in the median, and by about 0.3 e at most, in perchlorates, where our DFT code's match a calculation with all the electrons."}, "notes": ["Sites are numbered by element in the order of the structure's list, and are given only where an element's atoms differ by 0.05 e or more.", "A Bader charge is not an oxidation state: in a salt it's usually smaller, and in an alloy it also counts how the atoms share the space.", "Our own script averages the atoms' charges, and gives any maximum of the density on a bond between two like atoms of a non-metal or metalloid to those atoms.", "The remaining notes are on the crystal's structure and ground state.", "r²SCAN binds monovalent Cu in oxides too weakly against divalent Cu and the metal, by about 0.1 eV for each Cu atom in our test against measurement. So it makes Cu₂O unstable against CuO and Cu, though the real one is stable.", "Without a U, the gap in r²SCAN+rVV10 of a compound with moments on an open d shell can be several times too narrow.", "r²SCAN+rVV10 can choose the wrong magnetic order, or give one to a crystal that really has none."], "caution": "The crystal's structure or ground state is in some doubt; see the notes after the results.", "values": {"mean_charges_e": {"Cu": 1.15, "C": 0.24, "P": 4.0, "O": -1.23, "N": -0.99, "H": 0.15, "F": -0.83}, "charges_of_unlike_sites_e": {"C1": 0.55, "C2": -0.01, "C3": -0.01, "C4": -0.03, "C5": 0.54, "C6": 0.53, "C7": -0.01, "C8": 0.57, "C9": 0.58, "C10": -0.05, "C11": 0.01, "C12": 0.02, "C13": 0.01, "C14": 0.57, "N1": -1.31, "N2": -0.72, "N3": -0.63, "N4": -1.28, "H1": 0.12, "H2": 0.63, "H3": 0.09, "H4": 0.1, "H5": 0.09, "H6": 0.09, "H7": 0.12, "H8": 0.1, "H9": 0.13, "H10": 0.12, "H11": 0.07}, "mean_basin_volumes_Å3": {"Cu": 10.6, "C": 10.3, "P": 2.1, "O": 18.3, "N": 13.2, "H": 5.6, "F": 14.3}}, "structure": {"cell": {"a": 21.216, "b": 8.016, "c": 8.678, "beta": 93.83}, "sites": [["Cu", "2a", 0, -0.0031, 0], ["C", "4c", 0.0316, 0.1722, 0.2978], ["C", "4c", 0.0721, 0.2574, 0.4023], ["C", "4c", 0.0968, 0.785, 0.4792], ["C", "4c", 0.1034, 0.7127, 0.3361], ["C", "4c", 0.1153, 0.0857, 0.1591], ["C", "4c", 0.1323, 0.0128, 0.0131], ["C", "4c", 0.1367, 0.2488, 0.3866], ["C", "4c", 0.1468, 0.8969, 0.7265], ["C", "4c", 0.1511, 0.8301, 0.5692], ["C", "4c", 0.1639, 0.6894, 0.2876], ["C", "4c", 0.1589, 0.159, 0.2649], ["C", "4c", 0.1936, 0.9862, 0.9703], ["C", "4c", 0.201, 0.9275, 0.8242], ["C", "4c", 0.2151, 0.7418, 0.384], ["P", "4c", 0.1229, 0.4392, 0.8414], ["O", "2a", 0, 0.7253, 0], ["N", "4c", 0.0528, 0.0894, 0.1785], ["N", "4c", 0.083, 0.9792, 0.9131], ["N", "4c", 0.0889, 0.9225, 0.7736], ["N", "4c", 0.2095, 0.8104, 0.5221], ["H", "4c", 0.019, 0.1708, 0.6934], ["H", "4c", 0.0345, 0.6553, 0.9722], ["H", "4c", 0.0511, 0.8037, 0.5242], ["H", "4c", 0.0538, 0.3304, 0.4941], ["H", "4c", 0.0621, 0.6756, 0.2638], ["H", "4c", 0.1712, 0.6328, 0.177], ["H", "4c", 0.1696, 0.314, 0.466], ["H", "4c", 0.2091, 0.1506, 0.2508], ["H", "4c", 0.234, 0.0106, 0.05], ["H", "4c", 0.2471, 0.9046, 0.7826], ["H", "4c", 0.2371, 0.2278, 0.6522], ["F", "4c", 0.0659, 0.3625, 0.9332], ["F", "4c", 0.0724, 0.5132, 0.7121], ["F", "4c", 0.1183, 0.6115, 0.9408], ["F", "4c", 0.1279, 0.2691, 0.7438], ["F", "4c", 0.1733, 0.3675, 0.9732], ["F", "4c", 0.1803, 0.5187, 0.7525]], "relaxed_in": "r²SCAN+rVV10", "starting_structure": "a measured one from the Crystallography Open Database"}, "ground_state": {"method": "r²SCAN+rVV10", "program": "our DFT code", "energy_above_hull_meV_per_atom": 230, "magnetic_order": "ferromagnetic", "kind_of_order_is_decided_in_this_method": false}, "notes_on_the_results": {"notes": ["The remaining notes are on the crystal's structure and ground state.", "Its volume ends 7% smaller than in the measured structure from which it began. The calculation leaves out thermal and zero-point expansion.", "The magnetic order is undecided, since the lowest states are too close to rank with confidence. The spins lie 8.0 Å or more apart and hardly couple, so they would be paramagnetic at all but the lowest temperatures."]}, "run_times": {"this_property": ["Our DFT code, r²SCAN+rVV10 single point with Bader charges (74 atoms, 60 k-points, spin-polarised): 3.4 min on 16 vCPUs (Intel Xeon)."]}}